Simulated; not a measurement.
{"formula": "AlN", "space_group": "F-43m", "property": "barrier to an ion's migration", "of": {"ion": "N", "charge": -3, "mechanism": "vacancy", "path": "the easiest"}, "method": {"name": "r²SCAN in a supercell, on paths from nudged elastic bands in the learned potential PET-MAD", "program": "The DFT code, with UPET 0.3.1 and ASE 3.30 for the paths", "known_error": ""}, "notes": ["The barrier is the least energy, above the lowest form of one isolated vacancy, at which the hops that were found join into an endless path. The energy to make the vacancy, its binding to other defects, and zero-point motion are left out.", "The supercell has 54 atoms and repeats every 9.3 Å, with the crystal's lattice held. The vacancy is made by removing N³⁻, against a uniform background charge, so no polaron goes with it. A real vacancy may take a lower charge than that.", "The potential's own figures come from structures that the learned potential PET-MAD relaxed and DFT didn't. The potential was trained on r²SCAN, and has no notion of charge.", "Within one search, any second potential only recalculates the energies, with no atom moved, and its figures aren't given here.", "Fixed settings of the search for hops, unless a run says otherwise: BFGS relaxes the defect's forms to 0.015 eV/Å or for 150 steps, whichever comes first. Each hop is first relaxed halfway along, in up to 5 of the roomiest ways past the atoms in between. Only hops that may bear on a barrier, and a few more, get a band, by one of those ways. Another way gets one only if its middle lies below that band's top, so a lower way can be missed. A band starts with 5 to 9 images between its ends, and has springs of 1 eV/Å² and the improved tangent. FIRE moves it to 0.3 eV/Å or for 25 steps, and then, with its top image climbing and looser limits for the others, to 0.04 eV/Å or for 80 steps. A band that passes a resting place is split there. A top image that hasn't settled is then moved on its own, by BFGS. A hop is given up if its ends relax to other places, if over 0.12 eV/Å is left on its top image, or if an atom jumps over 2.2 Å between images. In a larger cell BFGS relaxes each form and saddle to 0.01 eV/Å or for 110 steps, with a saddle kept from moving along its unstable mode, or along its band if none is found. It counts as lost there if its fastest atom's distance to one of its 4 nearest neighbours changes by over 0.3 Å. Any band still running 120 minutes into the search is stopped, and so is any relaxation at 180 minutes.", "Fixed settings of the denser bands in PET-MAD: up to 12 hops that still have no saddle, and may decide the easiest path or the barrier that was asked for, get such bands from two starts, and keep the lower. Those have 7 to 35 images between their ends, whatever number the run has set, and springs of 5 eV/Å². FIRE moves them whole for up to 250 steps, and only then do their top images climb, by BFGS. They are given up 220 minutes into the search, and in this potential the search's other two limits on time are 180 minutes longer than usual.", "Fixed settings of DFT's correction of a hop: it takes up to 10 quasi-Newton steps, which start from the potential's force constants and move no atom over 0.2 Å. They end once the next is predicted to change the energy by under 0.02 eV, or 0.06 after the last that is allowed, and that change is added. A saddle whose first forces reach 0.15 eV/Å (rms) is also tested by a step off it, if any step is left.", "The remaining notes are on the crystal's structure and ground state.", "The gap in r²SCAN is typically 20 to 30% too narrow, by our tests."], "caution": "Some of these results are doubtful; see the notes after them.", "values": {"barrier_eV": 3.06, "path_crosses_the_crystal": "in all three directions", "hops_calculated_in_DFT": [{"between": "two N sites", "length_Å": 3.09, "direction": "along ⟨110⟩", "saddle_above_the_lowest_form_eV": 3.06}], "neighbours_of_the_moving_ion": {"at_the_limiting_saddle": "1 Al at 1.79 Å, 4 more Al at 2.25 to 2.31 Å and 2 N at 2.64 Å", "nearest_other_atom_there": "N at 3.10 Å", "nearest_Al_there_had_they_not_moved": "1.41 Å", "nearest_Al_when_it_is_on_its_lattice_site": "4 at 1.89 Å"}, "by_the_learned_potential_alone": {"barrier_without_size_correction_eV": null, "energies_along_the_limiting_hop_without_size_correction_eV": [0.0, 1.15, 3.41, 5.13, 3.55, 1.24, 0.0], "limiting_hop_bows_by_Å": 0.3}}, "structure": {"cell": {"a": 4.37}, "sites": [["Al", "4a", 0, 0, 0], ["N", "4c", 0.25, 0.25, 0.25]], "relaxed_in": "r²SCAN", "starting_structure": "a calculated one from the Materials Cloud three-dimensional crystals database, as copied in the data set Massive Atomic Diversity"}, "ground_state": {"method": "r²SCAN", "program": "dft", "energy_above_hull_meV_per_atom": 24, "magnetic_order": "none"}, "notes_on_the_results": {"notes": ["The barrier isn't corrected for the strain between the defect and its periodic copies, which is often worth 0.1 eV. The potential's correction, from a cell of 324 atoms (16.1 Å), wasn't applied, since the potential misses r²SCAN's energy for a form or saddle here by over 0.2 eV. With the larger cell's energies, the potential's own barrier would go from 5.13 to 4.02 eV. No elastic band was run there, and its forms and saddles were only relaxed again, so one of them may have turned into another. By a sum over point charges, the charge's interaction with its copies makes the barrier too high by about 2.3 eV divided by the static permittivity, which wasn't calculated.", "On the potential's vacancy and saddle, r²SCAN found forces of 0.86 eV/Å (rms). Relaxing them in r²SCAN moved atoms by up to 0.33 Å. That took 3 steps for the vacancy and 4 steps for the saddle.", "The potential's own barrier has no value, since the top of a hop that may decide the barrier changes from 5.13 to 4.02 eV between supercells of 54 and 324 atoms. Taken as they stand, its energies give 5.13 eV in this supercell. The potential's own barrier is rough, as any over 3 eV is, since a potential learns few cells that are so squeezed.", "The search follows a limited number of forms and hops, and can miss a lower path. Of 2 candidate hops, 1 was followed to a saddle. The search dropped 1 of the 2 beforehand, for lying over about 8 eV halfway or for sliding to another resting place.", "The remaining notes are on the crystal's structure and ground state.", "The crystal lies 24 meV per atom above another structure of this formula, a measured one (COD 9008860) in space group P6_3mc."]}, "run_times": {"this_property": ["The learned potential PET-MAD, relaxations and nudged elastic bands for a vacancy's hops, then single points of the smaller cell in PET-OMat (53 atoms, at least 1 path, minima and saddles relaxed again with 323 atoms): 99 s on 16 vCPUs (AMD EPYC).", "The learned potential PET-MAD, finite-difference Hessian to precondition DFT's steps, 2 runs (53 atoms): 49 to 52 s each on 4 vCPUs (AMD EPYC).", "r²SCAN single point, 2 runs (53 atoms, 1 k-point, charged cell): 11 s each on 4 vCPUs (AMD EPYC).", "r²SCAN single point, 7 runs (53 atoms, 1 k-point, charged cell): 9 to 11 s each on 4 vCPUs (AMD EPYC), summing to 69 s.", "Together these used 39 vCPU-minutes."]}}